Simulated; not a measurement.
{"formula": "Ca9Sb3N2", "space_group": "P-3m1", "property": "electric field gradients and quadrupole couplings", "method": {"name": "r²SCAN+rVV10", "program": "dft", "known_error": "In our tests on 74 crystals, 83 quadrupole couplings of various elements lay typically 10% from the measured ones, and within 25% four times in five, though small ones can be far off."}, "notes": ["The gradients are for atoms at rest. Vzz is the tensor's principal value of largest size. A coupling is the size of eQVzz/h, for the isotope's tabulated quadrupole moment Q (Stone, IAEA, INDC(NDS)-0833, 2021). A site's number counts its element's sites in the structure's order.", "Spin–orbit coupling is left out, which can move the gradients at and beside Sb. In our tests it moved some heavy elements' by next to nothing, and Bi's in Bi₂Se₃ by over half."], "caution": "Some of these results are doubtful; see the notes after them.", "values": {"sites": {"Ca1": {"Vzz_1e21_V_per_m2": -8.43, "asymmetry": 0.02, "isotope": "43Ca", "quadrupole_coupling_size_MHz": 8.32, "highest_NQR_line_MHz": 1.78}, "Ca2": {"Vzz_1e21_V_per_m2": -6.19, "asymmetry": 0.01, "isotope": "43Ca", "quadrupole_coupling_size_MHz": 6.11, "highest_NQR_line_MHz": 1.31}, "Sb1": {"Vzz_1e21_V_per_m2": 2.37, "asymmetry": 0.0, "Vzz_axis": "along c", "isotope": "121Sb", "quadrupole_coupling_size_MHz": 31.1, "highest_NQR_line_MHz": 9.33}, "Sb2": {"Vzz_1e21_V_per_m2": -1.07, "asymmetry": 0.0, "Vzz_axis": "along c", "isotope": "121Sb", "quadrupole_coupling_size_MHz": 14.1, "highest_NQR_line_MHz": 4.23}, "N": {"Vzz_1e21_V_per_m2": 0.04, "asymmetry": 0.0, "isotope": "14N", "quadrupole_coupling_size_MHz": 0.02, "highest_NQR_line_MHz": 0.015}}}, "structure": {"cell": {"a": 6.888, "c": 8.443}, "sites": [["Ca", "3e", 0.5, 0, 0], ["Ca", "6i", 0.1724, 0.8276, 0.3252], ["Sb", "1a", 0, 0, 0], ["Sb", "2d", "1/3", "2/3", 0.6641], ["N", "2d", "1/3", "2/3", 0.167]], "relaxed_in": "r²SCAN+rVV10", "starting_structure": "a calculated one from the Alexandria database"}, "ground_state": {"method": "r²SCAN+rVV10", "program": "dft", "energy_above_hull_meV_per_atom": 37, "magnetic_order": "none"}, "notes_on_the_results": {"notes": ["By Löwdin's projections, Sb1's p orbital along the axis of Vzz holds 1.39 electrons, and the two across it 1.39 each on average; Sb2's p orbital along the axis of Vzz holds 1.39 electrons, and the two across it 1.39 each on average. These counts move charge from anions to cations, so they compare only between sites with like neighbours, and to about 0.03 electron. In our tests an imbalance of under 0.2 electron followed the gradient poorly.", "At Ca1, Ca2 and N, a coarser mesh of k-points may change the gradient by up to a quarter, or by 0.04 × 10²¹ V/m² where it is small."]}, "run_times": {"this_property": ["r²SCAN+rVV10 single point with electric field gradients, 2 runs (14 atoms): 11 s (288 k-points) and 17 s (800 k-points) on 16 vCPUs (AMD EPYC).", "r²SCAN+rVV10 single point (14 atoms, 288 k-points): 12 s on 16 vCPUs (AMD EPYC).", "Together these used 11 vCPU-minutes."]}}